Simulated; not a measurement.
{"formula": "LaRh2ZnSi", "space_group": "P4/nmm", "property": "surface energy and work function", "of": {"face": "(0 0 1)", "terminations": ["2 Zn, with Rh at 1.61 Å beneath it as cut", "Rh, with La at 0.99 Å beneath it as cut"]}, "method": {"name": "r²SCAN on a slab", "program": "dft", "known_error": "In our r²SCAN tests, work functions were 0.2 eV too low on average and up to 0.7 (37 faces of 16 crystals), and five elements' mean surface energies within 21% of measurement; compounds' are untested."}, "notes": ["The surface stress is rough: in our test on one face of a metal, it went from 0.8 to 1.9 N/m with the mesh and the thickness.", "The cut breaks 23.6 La–Zn (3.32 Å) and 23.6 Rh–Zn (2.61 Å) bonds per nm², for the two new faces together.", "The slab's two sides differ, so its energy and stress are their means, and any pair of numbers is in the order of the terminations.", "The slab is bare and stoichiometric. A learned potential (PET-OMat) chose its cut and starting positions, from which r²SCAN relaxed it, with its middle held. A reconstruction may have been missed, and no other thickness was tried."], "structure": {"origin_choice": 2, "cell": {"a": 4.115, "c": 10.559}, "sites": [["La", "2c", 0.25, 0.25, 0.2534], ["Rh", "2a", 0.75, 0.25, 0], ["Rh", "2c", 0.25, 0.25, 0.6528], ["Zn", "2b", 0.75, 0.25, 0.5], ["Si", "2c", 0.25, 0.25, 0.8826]], "relaxed_in": "r²SCAN", "starting_structure": "a guess, made by putting other elements into another crystal's structure, and relaxing or resizing it with learned potentials", "slab": {"atoms": 10, "thickness_A": 10.6, "surface_cell": {"a": 4.12, "b": 4.12, "gamma": 90.0}}}, "values": {"mean_surface_energy_J_per_m2": 1.32, "work_function_eV": [3.52, 3.61], "mean_tensile_surface_stress_averaged_over_directions_N_per_m": 1.2, "outer_atoms_move_out_from_slab_middle_A": [{"Zn": -0.04}, {"Rh": -0.18}]}, "ground_state": {"method": "r²SCAN", "program": "dft", "energy_above_hull_meV_per_atom": 0, "magnetic_order": "none"}, "run_times": {"this_property": ["The learned potential PET-OMat, first guess at the structure, which DFT may not use (10 atoms): 8 s on 4 vCPUs (AMD EPYC).", "The learned potential PET-OMat, screening and relaxations of candidate slabs, 3 runs (at most 112 atoms): from 31 s (1 face) to 3.2 min (13 faces) on 16 vCPUs, summing to 4.5 min.", "r²SCAN relaxation in a fixed cell, 4 runs (cell with vacuum): from 7 s (10 atoms, 81 k-points, 5 steps) to 87 s (30 atoms, 36 k-points, 5 steps) on 16 vCPUs, summing to 2.7 min.", "r²SCAN single point (10 atoms, 196 k-points, cell with vacuum): 29 s on 4 vCPUs (Intel Xeon).", "r²SCAN single point, 6 runs: from 10 s (10 atoms, 1,372 k-points) to 65 s (30 atoms, 84 k-points, cell with vacuum) on 16 vCPUs, summing to 3.6 min.", "Together these used 2.9 vCPU-hours.", "These runs were for 4 cuts of its faces together."]}}